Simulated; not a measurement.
{"material": "amorphous Co₆₀Y₂₂Fe₁₈", "nominal_atomic_percent": {"Co": 60.0, "Fe": 18.0, "Y": 22.0}, "how_its_cells_were_made": "The learned potential PET-OMat-S 1.0 cooled 4 melts of about 100 atoms (starting temperature 1600 to 1700 K) at 12 to 13 K/ps, with its pressure corrected to DFT's, to 45% of their starting temperature, and then to 300 K in a few ps. VASP, in r²SCAN at one k-point, with collinear spin from a ferromagnetic start, then relaxed each glass's atoms and volume at 0 K. So fast a quench leaves more disorder than a real glass has, and the composition may really crystallise or unmix.", "cell": "Number 2 of 4. One cell's values scatter about the glass's.", "atoms_in_the_cell": {"Co": 60, "Fe": 18, "Y": 22}, "structure": {"method": "A learned potential's quench, relaxed in r²SCAN by VASP.", "cubic_cell_side_angstrom": 11.498, "positions_angstrom": {"Co": [[7.39, 10.3, 3.49], [10.15, 7.67, 2.7], [9.44, 4.38, 4.31], [0.92, 7.47, 5.96], [4.17, 5.13, 8.24], [4.52, 7.78, 1.75], [6.45, 6.62, 5.15], [8.22, 8.58, 1.91], [4.71, 4.99, 5.62], [2.79, 8.29, 7.22], [8.11, 9.91, 8.33], [5.99, 10.54, 10.0], [8.47, 8.14, 4.64], [10.66, 2.88, 9.8], [0.04, 11.18, 4.16], [11.04, 5.48, 2.71], [4.63, 0.62, 5.74], [6.18, 9.32, 5.5], [10.05, 2.01, 0.58], [4.93, 7.12, 7.05], [0.12, 2.03, 7.81], [0.27, 1.44, 5.56], [9.9, 5.04, 9.98], [0.91, 7.3, 3.58], [2.51, 5.98, 6.99], [5.54, 5.88, 2.77], [2.42, 8.54, 2.26], [2.75, 7.79, 11.47], [6.48, 1.02, 2.74], [2.96, 0.66, 7.27], [6.55, 5.34, 7.41], [10.39, 9.05, 0.63], [1.84, 9.48, 4.58], [10.92, 8.85, 4.76], [3.54, 7.25, 9.16], [5.03, 8.38, 10.79], [11.06, 4.57, 0.47], [9.64, 10.03, 3.08], [3.05, 3.07, 0.67], [7.35, 2.47, 1.22], [5.45, 9.02, 8.24], [8.63, 3.56, 11.13], [7.64, 5.75, 10.53], [6.35, 8.1, 3.3], [2.07, 0.69, 0.66], [8.71, 6.57, 8.45], [10.32, 9.13, 8.92], [0.83, 2.57, 0.14], [0.84, 8.57, 10.36], [1.35, 5.38, 4.79], [0.3, 9.39, 2.57], [2.29, 0.34, 4.97], [8.16, 4.16, 8.64], [3.72, 9.95, 0.74], [7.2, 4.84, 1.16], [11.36, 3.67, 5.15], [6.08, 9.53, 1.1], [1.98, 11.11, 2.68], [4.84, 0.61, 8.67], [1.4, 9.96, 0.59]], "Fe": [[4.73, 6.06, 11.46], [0.46, 7.3, 0.99], [7.39, 7.96, 7.05], [10.58, 7.13, 10.12], [5.17, 3.8, 1.44], [6.31, 11.01, 7.23], [8.18, 6.23, 3.19], [9.32, 6.37, 0.8], [10.44, 6.47, 4.82], [10.03, 7.89, 6.92], [6.7, 7.08, 0.97], [6.77, 0.57, 4.98], [9.27, 3.98, 2.01], [0.86, 7.67, 8.29], [5.97, 6.74, 9.22], [11.18, 0.02, 1.62], [3.91, 10.05, 6.38], [8.46, 5.75, 6.05]], "Y": [[8.28, 11.26, 0.81], [9.04, 10.6, 6.02], [3.69, 7.36, 4.63], [9.22, 1.39, 3.48], [4.54, 10.38, 3.41], [0.72, 10.41, 7.02], [5.65, 2.69, 7.05], [2.46, 2.22, 9.47], [3.92, 2.22, 3.4], [7.97, 8.54, 10.46], [6.82, 3.74, 4.04], [1.71, 5.4, 10.22], [7.96, 1.15, 9.31], [11.14, 5.09, 7.47], [5.71, 3.73, 10.16], [11.2, 11.5, 10.22], [2.64, 5.43, 2.08], [0.64, 2.61, 2.79], [3.06, 10.13, 9.52], [4.94, 0.89, 0.33], [9.15, 2.61, 6.59], [2.44, 3.24, 6.3]]}}, "density": {"method": "The volume that VASP's r²SCAN gave after the learned potential's quench.", "known_error": "Against 31 measured amorphous metals it was 3% high on average, and its root-mean-square error in a change was 9%.", "g_per_cm3": 7.1}}